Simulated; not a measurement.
{"material": "amorphous Sb₃₅Ge₇Te₅₈", "nominal_atomic_percent": {"Ge": 7.0, "Sb": 35.0, "Te": 58.0}, "how_its_cells_were_made": "A learned potential (a NEP) cooled 6 melts of about 100 atoms (starting temperature 1200 K) at 0.7 to 6.3 K/ps, under 0.3 GPa, and another, PET-MAD, annealed them. VASP, in r²SCAN+rVV10 without spin, then relaxed each glass's atoms and volume at 0 K. The melts were cooled under a load, which was chosen to bring six trial glasses near their measured densities. So fast a quench leaves more disorder than a real glass has, and the composition may really crystallise or unmix.", "remarks": ["Some of these results are doubtful; see the notes after them."], "cell": "Number 2 of 5. One cell's values scatter about the glass's.", "atoms_in_the_cell": {"Ge": 7, "Sb": 36, "Te": 59}, "structure": {"method": "A learned potential's quench, last relaxed in r²SCAN+rVV10 by our DFT code.", "cubic_cell_side_angstrom": 15.331, "positions_angstrom": {"Ge": [[8.23, 8.97, 12.61], [9.31, 4.67, 6.5], [0.96, 13.21, 13.73], [5.26, 11.34, 15.3], [3.19, 6.83, 5.79], [12.66, 14.93, 7.34], [7.69, 13.29, 6.78]], "Sb": [[13.85, 12.17, 2.18], [7.55, 3.35, 2.64], [7.08, 12.01, 3.24], [11.94, 5.47, 13.32], [12.85, 0.43, 12.52], [10.66, 6.98, 2.48], [8.46, 6.14, 8.64], [14.52, 9.9, 15.22], [7.65, 13.09, 12.86], [10.7, 13.49, 3.94], [5.32, 8.25, 9.76], [10.15, 11.01, 0.22], [1.43, 9.82, 8.38], [13.08, 2.68, 10.67], [2.62, 9.12, 12.82], [11.47, 6.87, 9.3], [13.53, 6.04, 5.49], [4.37, 14.03, 5.29], [0.85, 14.17, 8.78], [6.73, 3.06, 13.98], [3.67, 0.21, 1.44], [2.56, 1.14, 10.56], [10.98, 9.68, 8.87], [4.63, 3.72, 8.13], [0.82, 3.94, 3.08], [9.86, 14.28, 9.93], [5.51, 6.83, 14.56], [14.37, 10.84, 11.2], [8.03, 2.3, 6.89], [2.75, 8.05, 1.77], [14.74, 5.66, 1.16], [0.89, 5.02, 9.29], [10.1, 1.23, 0.62], [14.59, 0.73, 0.84], [0.4, 15.09, 4.61], [14.09, 7.34, 8.01]], "Te": [[5.74, 10.18, 12.88], [12.35, 4.72, 2.37], [9.02, 3.98, 0.19], [7.1, 14.96, 4.82], [11.91, 13.91, 1.08], [6.75, 5.58, 12.38], [3.9, 0.88, 8.09], [8.89, 8.74, 7.1], [7.17, 14.33, 9.12], [7.32, 3.28, 9.45], [7.66, 9.93, 9.36], [10.62, 3.83, 11.4], [2.21, 7.4, 9.97], [11.91, 8.21, 4.71], [10.9, 1.28, 8.67], [3.75, 9.57, 3.92], [11.58, 7.89, 11.9], [6.44, 0.91, 1.05], [9.95, 10.83, 3.25], [10.02, 1.88, 3.36], [4.25, 12.92, 2.65], [8.49, 8.71, 0.04], [7.98, 13.03, 0.37], [13.3, 12.86, 4.9], [11.85, 4.04, 6.59], [1.4, 12.46, 6.64], [3.01, 1.14, 4.26], [15.31, 8.11, 2.5], [5.82, 3.39, 5.46], [4.12, 10.5, 8.55], [5.83, 6.7, 7.42], [8.56, 5.83, 4.23], [2.5, 10.6, 15.27], [0.31, 0.51, 13.1], [13.83, 1.61, 3.51], [4.65, 0.77, 12.47], [1.6, 12.02, 11.26], [13.5, 13.65, 9.67], [12.08, 8.51, 0.09], [5.09, 4.28, 0.57], [1.02, 8.5, 5.89], [14.47, 4.58, 12.43], [1.46, 2.63, 0.63], [1.97, 4.48, 6.71], [15.17, 8.43, 12.84], [13.43, 12.11, 13.53], [3.24, 5.55, 3.34], [3.05, 3.92, 10.94], [6.1, 9.43, 2.08], [9.12, 0.2, 12.4], [10.2, 12.68, 6.82], [15.03, 1.07, 7.22], [0.86, 13.61, 1.81], [13.29, 9.97, 7.3], [2.78, 6.5, 13.94], [3.81, 13.9, 14.03], [9.75, 11.29, 12.39], [12.47, 2.33, 14.74], [6.2, 11.3, 5.92]]}}, "density": {"method": "The volume that VASP's r²SCAN+rVV10 gave after the learned potential's quench.", "known_error": "It was about 4% under the measured density in 32 chalcogenide glasses and films.", "g_per_cm3": 5.72}, "thermal_conductivity": {"method": "Calculated by the harmonic theory of Allen and Feldman, in r²SCAN+rVV10 without spin, by our plane-wave PAW DFT code. That relaxed the cell's atoms again at its volume, to 0.003 eV/Å, and found its force constants by perturbation theory, at 300 eV and Γ. They were interpolated to 4×4×4 wavevectors. The long-ranged forces of the Born charges are left out in this cell, and the levels there are smeared by 0.05 eV. A mode's diffusivity sums its couplings to the others by the heat flux, and we gave that sum's delta function a Gaussian's standard deviation of 0.26 meV, which is four spacings of the lower half of the modes. The modes have Bose–Einstein statistics, and the structure is frozen at every temperature. Anharmonicity, the long free paths of sound waves, any electrons' heat and a film's interfaces are left out.", "known_error": "It usually reads low, and it failed its check on changes. For about 35 chalcogenide glasses and films at room temperature, it gave a median of about 0.75 of the measured value, and 0.6 to 1.15 for eight in ten. Most bulk selenides read about 0.7, as did Ge₂Sb₂Te₅, the best-measured film, while one laboratory's films and two Te-rich glasses mostly read high. It followed the changes among bulk Ge–Ga–Se glasses, but among like tellurides it did worse than assuming none. Other temperatures are unchecked, and many such glasses soften or crystallise below 600 K.", "cautions": ["Some of these results are doubtful; see the notes after them."], "at_300_k_w_per_m_k": 0.153, "along_x_y_and_z_at_300_k_w_per_m_k": [0.17, 0.14, 0.149], "by_temperature_w_per_m_k": {"100 K": 0.143, "150 K": 0.149, "200 K": 0.151, "250 K": 0.152, "300 K": 0.153, "400 K": 0.154, "500 K": 0.154, "600 K": 0.154}, "notes_on_the_results": {"cautions": ["In this cell, some interpolated modes away from Γ are imaginary, and are left out.", "Its response to a field was very uneven, or off by over 10% by the program's estimate, so it was run again without the field."]}}, "notes_on_the_results": {"remarks": ["3 of the 6 melts showed Bragg peaks at first, and ended amorphous only when cooled again, faster.", "1 of the 6 melts ended with crystallites or stacked layers, and is left out."]}, "run_times": ["r²SCAN+rVV10 relaxation, perturbation theory with a field and Allen–Feldman sums in our DFT code (102 atoms): 4,052 s on 16 vCPUs (AMD EPYC).", "r²SCAN+rVV10 relaxation, perturbation theory and Allen–Feldman sums in our DFT code (102 atoms): 3,444 s on 16 vCPUs (AMD EPYC)."]}